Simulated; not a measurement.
{"material": "amorphous Si₅₁C₂₁N₁₅H₁₃ at 2.253 g/cm³", "nominal_atomic_percent": {"C": 21.0, "H": 13.0, "N": 15.0, "Si": 51.0}, "how_its_cells_were_made": "Learned potentials (NEPs) cooled 6 melts of about 110 atoms (starting temperature 3300 to 3700 K) at 7.7 to 31 K/ps, at the stated density. Of several coolings of each, the amorphous one of lowest energy was annealed by the learned potential PET-MAD. The amorphous ones were 6 from the NEP fitted to PBEsol. VASP, in r²SCAN+rVV10 without spin, then relaxed each glass's atoms at 0 K. Springs hindered gas molecules from forming while it was hot. The density is an input. So fast a quench leaves far more dangling bonds than a real film has, and the composition may really crystallise or unmix.", "cell": "Number 1 of 6. One cell's values scatter about the glass's.", "atoms_in_the_cell": {"C": 23, "H": 14, "N": 16, "Si": 55}, "structure": {"method": "A learned potential's quench, last relaxed in r²SCAN+rVV10 by our DFT code.", "cubic_cell_side_angstrom": 11.492, "positions_angstrom": {"C": [[0.88, 8.15, 7.63], [10.59, 5.42, 7.65], [7.48, 9.38, 2.07], [8.16, 3.81, 11.25], [7.36, 4.76, 2.63], [9.27, 4.85, 5.19], [7.84, 6.3, 9.35], [10.2, 10.3, 7.74], [10.59, 7.61, 9.78], [10.56, 2.34, 7.26], [0.57, 6.67, 0.94], [8.91, 10.26, 4.76], [1.93, 3.67, 6.27], [1.82, 8.67, 2.92], [0.75, 6.49, 5.19], [6.72, 6.17, 6.44], [7.97, 7.46, 3.9], [8.9, 6.86, 0.75], [7.22, 0.81, 6.3], [8.32, 2.0, 3.82], [7.83, 3.58, 7.91], [8.28, 9.29, 10.09], [5.83, 9.73, 4.92]], "H": [[0.29, 9.37, 0.68], [2.21, 8.61, 0.25], [3.25, 4.79, 9.41], [3.86, 5.86, 2.41], [2.86, 10.47, 11.33], [3.51, 8.73, 8.15], [6.0, 1.67, 8.57], [2.01, 2.35, 1.66], [11.08, 0.74, 9.43], [11.1, 11.11, 3.3], [6.56, 8.47, 8.07], [10.76, 2.46, 10.89], [10.94, 10.22, 10.32], [7.68, 9.49, 7.03]], "N": [[6.16, 7.6, 11.4], [5.04, 6.67, 9.03], [4.52, 9.1, 1.39], [6.59, 3.59, 5.25], [3.86, 4.99, 4.89], [2.89, 8.55, 5.59], [10.2, 4.33, 1.36], [9.53, 7.69, 6.37], [0.21, 9.41, 5.27], [4.83, 4.25, 7.38], [10.51, 5.07, 10.29], [10.46, 8.6, 2.76], [8.44, 0.75, 9.05], [5.75, 0.94, 3.73], [4.47, 2.04, 5.8], [2.98, 6.28, 7.21]], "Si": [[10.58, 9.88, 3.98], [0.87, 7.31, 9.3], [1.83, 3.51, 2.59], [9.08, 9.44, 6.5], [9.54, 3.98, 6.97], [8.74, 0.67, 5.03], [0.45, 8.4, 1.8], [9.65, 6.19, 9.03], [11.06, 1.41, 5.65], [10.0, 9.37, 9.52], [0.9, 2.79, 7.7], [0.12, 5.13, 2.04], [7.04, 1.42, 2.62], [3.53, 9.14, 2.8], [6.35, 3.05, 11.22], [4.46, 8.4, 4.78], [11.14, 6.98, 6.67], [4.03, 5.46, 8.34], [5.96, 10.83, 6.43], [10.05, 0.67, 8.36], [2.66, 7.99, 7.19], [0.36, 9.87, 6.99], [3.92, 4.51, 3.07], [4.67, 7.59, 10.49], [7.45, 4.42, 9.62], [5.3, 6.26, 5.08], [6.15, 1.9, 5.15], [8.04, 3.78, 4.18], [0.83, 3.17, 4.7], [1.54, 0.48, 6.89], [2.18, 5.49, 5.89], [9.98, 3.66, 11.26], [7.37, 1.68, 8.0], [3.78, 0.45, 6.0], [8.88, 8.03, 2.29], [2.19, 7.22, 11.27], [6.56, 7.0, 8.15], [7.44, 9.31, 3.99], [7.62, 11.13, 1.18], [8.42, 6.58, 5.49], [6.05, 8.24, 1.53], [7.8, 7.64, 10.78], [11.06, 5.16, 4.36], [0.39, 4.95, 8.97], [6.01, 3.56, 2.02], [8.55, 5.02, 1.24], [1.42, 8.3, 4.63], [5.83, 0.27, 11.15], [3.82, 3.55, 6.14], [6.58, 6.44, 3.13], [4.74, 11.05, 4.01], [10.56, 6.65, 11.37], [4.25, 9.91, 11.31], [6.51, 4.36, 6.8], [7.76, 11.02, 10.21]]}}, "density": {"method": "It's an input.", "g_per_cm3": 2.25}, "pressure": {"method": "The static pressure at that density, in r²SCAN+rVV10 by our DFT code.", "known_error": "It was within 1.5 GPa of VASP's in 19 films. It depends on the quench, and isn't a prediction of a deposited film's stress.", "gpa": -4.9}, "thermal_conductivity": {"method": "Calculated by the harmonic theory of Allen and Feldman, in r²SCAN+rVV10 without spin, by our plane-wave PAW DFT code. That relaxed the cell's atoms again at its volume, to 0.003 eV/Å, and found its force constants by perturbation theory, at 500 eV and the k-point (¼, ¼, ¼). They were interpolated to 4×4×4 wavevectors, with the long-ranged forces of the Born charges. A mode's diffusivity sums its couplings to the others by the heat flux, and we gave that sum's delta function a Gaussian's standard deviation of 1.5 meV, which is four spacings of the lower half of the modes. The modes have Bose–Einstein statistics, and the structure is frozen at every temperature. Anharmonicity, the long free paths of sound waves, any electrons' heat and a film's interfaces are left out.", "known_error": "It failed its check, and can read far too low. For 17 films of silicon nitride, silicon and carbon at room temperature, it gave a median 0.7 of the measured value, and 0.4 to 1.0 for eight in ten. It told them apart no better than one constant does. Hydrogenated silicon came out at a third of the measured value, and a bulk diamond-like carbon at under a tenth. Three carbon films read 0.8 to 1.5 at room temperature, and 0.4 to 0.9 at 100 K.", "cautions": ["Some of these results are doubtful; see the notes after them."], "at_300_k_w_per_m_k": 0.796, "along_x_y_and_z_at_300_k_w_per_m_k": [0.842, 0.763, 0.783], "by_temperature_w_per_m_k": {"100 K": 0.353, "150 K": 0.529, "200 K": 0.651, "250 K": 0.736, "300 K": 0.796, "400 K": 0.873, "500 K": 0.917, "600 K": 0.944}, "notes_on_the_results": {"cautions": ["In this cell, halving or doubling the Gaussian changes the value at 100 K by 15%."]}}, "dielectric_response": {"method": "Perturbation theory in r²SCAN+rVV10 by our DFT code, on a shifted 2×2×2 mesh, with the ions' part from the harmonic modes at Γ. One soft mode can dominate that part in a cell.", "known_error": "These weren't checked against measurements, and defect levels in a quenched cell's gap can inflate them. In 16 cells the electronic constant was a median 7% above that of a method in VASP, and the static one 11%.", "electronic_dielectric_constant": 7.47, "static_dielectric_constant": 11.3, "mean_born_charges_e": {"C": -2.67, "H": -0.52, "N": -2.92, "Si": 2.1}}, "run_times": ["r²SCAN+rVV10 relaxation, perturbation theory with a field and Allen–Feldman sums in our DFT code (108 atoms): 810 s on 16 vCPUs (AMD EPYC)."]}